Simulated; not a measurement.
{"formula": "Sc2Ni9In", "space_group": "R-3m", "property": "plasma frequency and Fermi velocity", "method": {"name": "r²SCAN", "program": "The DFT code and BoltzTraP2 26.3.1", "known_error": "In our tests on 28 metals, its plasma frequencies missed the measured ones by 13% in the median and were mostly too high, most of all in the magnets Fe and FeSn, at 1.7 and 2.6 times the measured."}, "notes": ["BoltzTraP2 interpolated the bands from 1030 irreducible k-points. The sums over the Fermi surface are at 300 K, without spin–orbit coupling. The plasma frequency is Drude's, unscreened. All electrons are taken to have one mean free path λ, which isn't calculated. Correlations that make electrons heavier are left out.", "These are the figures of the magnetic order that is given, and can change much with that order."], "caution": "The crystal's structure or ground state is in some doubt; see the notes after the results.", "values": {"plasma_frequency_eV": 3.12, "rms_fermi_velocity_1e5_m_per_s": 2.38, "resistivity_times_mean_free_path_1e-16_ohm_m2": 14.3, "lowest_plasma_frequency_eV": 2.23, "highest_plasma_frequency_eV": 3.48, "resistivity_times_mean_free_path_along_best_axis_1e-16_ohm_m2": 12.2, "resistivity_times_mean_free_path_along_worst_axis_1e-16_ohm_m2": 21.5, "spin_polarisation_of_current_percent": 10}, "structure": {"cell": {"a": 4.771, "c": 23.611}, "sites": [["Sc", "6c", 0, 0, 0.362], ["Ni", "3a", 0, 0, 0], ["Ni", "6c", 0, 0, 0.1664], ["Ni", "18h", 0.1649, 0.8351, 0.749], ["In", "3b", 0, 0, 0.5]], "relaxed_in": "r²SCAN", "starting_structure": "a calculated one from the Alexandria database"}, "ground_state": {"method": "r²SCAN", "program": "dft", "energy_above_hull_meV_per_atom": 68, "magnetic_order": "ferromagnetic"}, "notes_on_the_results": {"notes": ["The plasma frequency is 3.48 eV in the ab plane and 2.23 along c, with a root mean square of 3.12.", "The resistivity times λ is 12.2 × 10⁻¹⁶ Ω m² in the ab plane and 21.5 along c, with a harmonic mean of 14.3.", "The mean plasma frequency is 2.32 eV for the majority spin and 2.09 eV for the minority spin, which add in squares. In these sums the two spins have 0.24 and 0.60 states per eV and atom, with root-mean-square velocities of 3.31 and 1.89 × 10⁵ m/s. With one relaxation time, the current's spin polarisation is 10%, in favour of the majority spin.", "The remaining notes are on the crystal's structure and ground state.", "DFT often gives a metal weak moments that the real one lacks, so this one's may not be real."]}, "run_times": {"this_property": ["r²SCAN single point with band energies, 9 runs (12 atoms, 784 k-points, spin-polarised): from 29 s (bands at 58 k-points) to 86 s (bands at 320 k-points) on 16 vCPUs (Intel Xeon), summing to 7.8 min.", "BoltzTraP2, band interpolation and Boltzmann transport, 4 runs (12 atoms): from 6 s (17 bands, 58 irreducible k-points) to 15 s (17 bands, 396 irreducible k-points) on 4 vCPUs (Intel Xeon), summing to 43 s.", "Together these used 2.1 vCPU-hours."]}}